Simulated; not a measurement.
{"property": "formation energy and charge levels of a defect in a 2D semiconductor or insulator", "host": "monolayer HfS₂ (1T)", "formula": "HfS2", "defect": "an adatom of I", "symbol": "I_ad", "series": ["Adatoms on monolayer HfS₂, with what is put in changing", "Monolayers with I as an adatom, with the host changing"], "method": "Plane-wave PAW DFT in our DFT code, on a free-standing monolayer that repeats only in its plane, with no symmetry and no vibrations. r²SCAN+rVV10 made 69 rough relaxations in a cell of 36 sites at one k-point, from different sites, remade bonds, random moves and net spins, and from the lowest neutral shapes among 120 relaxations in a learned potential. The search had no starts from the learned potential PET-MAD. In 3,051 other cases its starts gave a neutral form over 0.1 eV (4% of a typical gap) below the other first starts' in 1.0%, and such a form of another defect in 2.4%. That test covered only neutral states. r²SCAN+rVV10 relaxed the lowest few at each charge in the main cell of 108 sites at Γ, and HSE06, which has no dispersion here, relaxed the lowest few of those, and each charge's shape at the next. r²SCAN+rVV10 also tried HSE06's lowest. rev-vdW-DF2 relaxed only r²SCAN+rVV10's lowest, or failing that HSE06's. Each of these three functionals has its own lattice, which is held. Forces were brought under 0.025 eV/Å. The charges from −2 to +2 were tried. The screened hybrid is a single point on HSE06's structure. It is r²SCAN with a share of exact exchange that follows the sheet's calculated screening, from 10% at short range to 100% at long range. Spin–orbit coupling is only in the values that name it, which are single points with any moment along the normal. Each listed charge's lowest state in the main cell was tested by our DFT code's search for lower electronic states. A charged cell is corrected to a lone defect by our own form of the dielectric-slab correction (after Komsa and others, Phys. Rev. X 4, 031044), with r²SCAN+rVV10's static polarisabilities and the far atoms' potentials.", "lab_check_and_known_error": "This kind missed its lab check for levels, sites and ionisation energies, and passed it for the type of doping. The levels were measured by tunnelling in Mo and W dichalcogenides on substrates, while these sheets are free, and are themselves uncertain by 0.1 to 0.35 eV. With spin–orbit shifts added, HSE06's one-electron levels missed 21 measured depths by 0.30 eV on average (14% of the gap, against a mark of 10%), mostly by being shallower, and ordered 87% of clearly different pairs rightly. Its charge transition levels missed 12 by 0.29 eV (15%), the screened hybrid's by 0.27 (14%), and both ordered only 55% rightly. HSE06 had the measured type of doping in 24 of 26 cases, and the site, shape or spin in 10 of 14, some of them measured on thicker crystals, and two hosts' ionisation energies missed by 3% on average. Before doubtful measurements were set aside those were 25 of 29, 10 of 15 and, for three hosts, 6%. No formation energy was checked against a measurement. In r²SCAN+rVV10, and mostly in Mo and W dichalcogenides, a cell about twice as large moved formation energies and levels by 0.02 eV on average (under 1% of the mean energy or gap), though a shallow carrier's can move by 0.2. In that functional VASP repeated 49 formation energies to 0.02 eV on average (0.7% of their mean size), and 99 levels to under 0.01 eV (0.3% of the gap). In 59 cases from across this kind, a search with three times the starts found an HSE06 state that was over 0.1 eV lower (4% of a typical gap) at 10 of 195 charges, by up to 0.85 eV, though at none in a Mo or W dichalcogenide.", "definitions": "A defect counts as named while its guests stay near their sites and no other atom leaves its own by most of a bond. Other defects of the same atoms, such as swaps, weren't searched in full. Charge transition levels are thermodynamic, between the lowest shapes and spins found at each charge, and include the weakly screened energy of charging a sheet in vacuum. Of the band gaps, only the screened hybrid's and G₀W₀'s have that energy too, so a level just beyond another method's edge (a negative depth) can be inside a free sheet's gap. The screened hybrid's depths can be a few tenths of an eV too large, as its gap is mostly wider than G₀W₀'s and lacks spin–orbit coupling. A substrate or a dielectric would narrow the gap, and make donors and acceptors shallower. A carrier spreads over the cell if its mean weight on the outer half of the atoms is over 60% of that on all. A charge that is only such a carrier isn't counted, and a method that doesn't hold a charge has no value for its levels. A defect that is positive at mid-gap acts as a donor, and one that is negative as an acceptor, while a neutral one may still be a deep trap. There two charges are given where a level lies within 0.1 eV, and a neutral defect's spread carrier counts as given up. The screening length is 2π times the in-plane polarisability. One-electron levels are Kohn–Sham eigenvalues above that method's valence band, aligned by the far atoms with no charge correction. They're among the ten bands on either side of the last filled one, less those that spread over the cell. Without spin or spin–orbit coupling each holds two electrons. HSE06's solid reservoirs have r²SCAN+rVV10's cells, which are scaled to its own minimum unless they hold layers, chains or molecules. In a limit that is rich in one of the host's elements, the monolayer sets the other's, and no further compound is considered. A method in which the monolayer is unstable against its elements has no such limits. Heights count from the bent sheet, and nearest atoms are in Å from the defect's middle, with z along the normal. Moments are Hirshfeld's. A small v is a vacancy.", "notes": ["At the charge +2, r²SCAN+rVV10 didn't hold a further hole at the defect.", "At the charge -2, r²SCAN+rVV10 didn't hold a further electron at the defect."], "host_values": {"lattice_constants_Å": {"HSE06": [3.649], "r²SCAN+rVV10": [3.633], "rev-vdW-DF2": [3.629]}, "bonds_in_HSE06_Å": {"Hf–S": [2.55]}, "band_gap_eV": {"HSE06": 2.18, "screened hybrid": 3.05, "r²SCAN+rVV10": 1.63, "rev-vdW-DF2": 1.22, "r²SCAN+rVV10 with spin–orbit coupling": 1.56, "G₀W₀ from r²SCAN, on HSE06's structure": 3.04}, "valence_band_from_the_vacuum_eV": {"HSE06": -7.06, "screened hybrid": -7.5, "r²SCAN+rVV10": -6.71, "rev-vdW-DF2": -6.52, "r²SCAN+rVV10 with spin–orbit coupling": -6.64}, "static_screening_length_in_r²SCAN+rVV10_Å": 101.8, "carriers_trapped_by_the_perfect_sheet": {"about": "In the same cells and methods, the sheet with no defect was searched for a pair of holes or of electrons that traps itself, from joined atoms and broken bonds, and in HSE06 for a single carrier, from a few distortions. A positive depth means that they are lower trapped than in the band, and a negative one that the state is metastable. No barrier to trapping was calculated, and none of this was checked against a measurement.", "states": [{"carriers": "two holes", "structure_in_HSE06": "Of the host's atoms, these have drawn together: S–S from 3.65 to 2.09 Å. Of the host's atoms, these have drawn apart: Hf–S from 2.55 to 3.66 Å (×2). The sheet bends by 0.2 Å across the cell.", "transition": "(+2/0)", "above_the_valence_band_eV": {"HSE06": -0.27, "screened hybrid": 0.06, "r²SCAN+rVV10": -0.7}}]}, "formation_energy_eV_per_formula_unit": {"HSE06": -5.32, "r²SCAN+rVV10": -5.21, "rev-vdW-DF2": -4.72}}, "formation_energy_when_neutral_eV": {"from solid I (Cmce)": {"HSE06": 0.93, "r²SCAN+rVV10": 0.98, "rev-vdW-DF2": 0.93}}, "energy_released_as_the_free_neutral_atom_joins_the_sheet_eV": {"HSE06": 0.2, "r²SCAN+rVV10": 0.47, "rev-vdW-DF2": 0.58}, "charge_with_the_Fermi_level_at_mid_gap": {"HSE06": "+1", "screened hybrid": "+1 or 0", "r²SCAN+rVV10": "+1 or 0", "rev-vdW-DF2": "+1 or 0"}, "charges_stable_within_the_gap": {"HSE06": [1, 0, -1], "screened hybrid": [1, 0, -1]}, "charge_transition_levels": [{"transition": "(+1/0)", "from_the_vacuum_eV": {"HSE06": -5.85, "screened hybrid": -5.93, "r²SCAN+rVV10": -5.9, "rev-vdW-DF2": -5.89, "r²SCAN+rVV10 with spin–orbit coupling": -5.91}, "above_the_valence_band_eV": {"HSE06": 1.2, "screened hybrid": 1.57, "r²SCAN+rVV10": 0.81, "rev-vdW-DF2": 0.63, "r²SCAN+rVV10 with spin–orbit coupling": 0.73}, "below_the_conduction_band_eV": {"HSE06": 0.98, "screened hybrid": 1.49, "r²SCAN+rVV10": 0.81, "rev-vdW-DF2": 0.59, "r²SCAN+rVV10 with spin–orbit coupling": 0.84}}, {"transition": "(0/-1)", "from_the_vacuum_eV": {"HSE06": -5.55, "screened hybrid": -5.56, "r²SCAN+rVV10": -5.51, "rev-vdW-DF2": -5.63, "r²SCAN+rVV10 with spin–orbit coupling": -5.46}, "above_the_valence_band_eV": {"HSE06": 1.51, "screened hybrid": 1.93, "r²SCAN+rVV10": 1.2, "rev-vdW-DF2": 0.89, "r²SCAN+rVV10 with spin–orbit coupling": 1.18}, "below_the_conduction_band_eV": {"HSE06": 0.68, "screened hybrid": 1.12, "r²SCAN+rVV10": 0.43, "rev-vdW-DF2": 0.34, "r²SCAN+rVV10 with spin–orbit coupling": 0.39}}], "agreement_of_the_methods": "HSE06, r²SCAN+rVV10 and rev-vdW-DF2 agree on the sign of the formation energy from the elements, and span 0.05 eV, or 5% of the largest. HSE06, screened hybrid, r²SCAN+rVV10 and rev-vdW-DF2 agree on its charge at mid-gap, though a level lies close to there. From the vacuum, the 4 functionals' (+1/0) levels span 0.08 eV, or 4% of HSE06's gap. From the vacuum, the 4 functionals' (0/-1) levels span 0.12 eV, or 5% of HSE06's gap.", "states": [{"charge": 1, "method": "HSE06", "net_spin_μB": 0, "structure": "One I lies 2.30 Å beyond the sheet's outer plane of atoms, in line with a site of S along the normal, with 1 S at 2.36 Å.", "Bader_charges_e": ["I +0.27"], "one_electron_levels_in_the_gap_eV": {"HSE06": ["2.06: empty, 47% on Hf, 44% on S, 9% on I"], "r²SCAN+rVV10 with spin–orbit coupling": ["1.41 (×2): empty"]}, "charge_correction_eV": 0.55, "nearest_atoms": ["I 0.00 0.00 3.64", "S 0.00 0.00 1.28", "S 3.61 0.02 1.35", "S 1.79 -3.14 1.35", "S 1.82 3.13 1.35", "S -1.80 -3.14 1.35", "S -1.83 3.13 1.35", "S -3.62 0.02 1.35"]}, {"charge": 0, "method": "HSE06", "net_spin_μB": 1, "structure": "One I lies 2.88 Å beyond the sheet's outer plane of atoms, in line with a site of S along the normal, with 1 S at 2.89 Å.", "largest_moments_μB": ["I 0.71", "S 0.13"], "Bader_charges_e": ["I -0.10"], "one_electron_levels_in_the_gap_eV": {"HSE06": ["0.38: up, filled, 49% on I, 43% on S, 8% on Hf", "0.16 (×2): down, filled, 91% on I, 8% on S", "1.96: down, empty, 38% on I, 31% on Hf, 31% on S"], "r²SCAN+rVV10 with spin–orbit coupling": ["0.17: filled", "0.34: filled", "0.56: filled", "1.35: empty"]}, "nearest_atoms": ["I 0.00 0.00 4.29", "S 0.02 0.01 1.40", "S -1.80 -3.14 1.42", "S -3.63 0.02 1.42", "S 1.83 -3.14 1.42", "S -1.81 3.17 1.42", "S 3.66 0.02 1.42", "S 1.84 3.17 1.42"]}, {"charge": -1, "method": "HSE06", "net_spin_μB": 0, "structure": "One I lies 2.27 Å beyond the sheet's outer plane of atoms, in line with a site of Hf along the normal, with 1 Hf at 2.92 Å. The sheet bends by 0.4 Å across the cell.", "Bader_charges_e": ["I -0.52"], "one_electron_levels_in_the_gap_eV": {"HSE06": ["0.47 (×2): filled, 74% on I, 21% on S, 5% on Hf"], "r²SCAN+rVV10 with spin–orbit coupling": ["0.25 (×2): filled", "0.61 (×2): filled"]}, "charge_correction_eV": 0.56, "nearest_atoms": ["I 0.00 0.00 4.07", "Hf 0.00 0.00 1.15", "S 0.00 2.46 1.83", "S 2.13 -1.23 1.83", "S -2.13 -1.23 1.83"], "next_states_found": [{"higher_by_eV": {"HSE06": 0.55}, "net_spin_μB": 0, "structure": "One I lies 2.95 Å beyond the sheet's outer plane of atoms, in line with a site of S along the normal, with 1 S at 2.92 Å."}]}], "run_times": ["r²SCAN+rVV10 single point in our DFT code (36 atoms): 14 s on 4 vCPUs (AMD EPYC).", "r²SCAN+rVV10 rough relaxations of the search, up to eight in turn, in our DFT code, 16 runs (37 atoms): 42 to 8,699 s each on 4 vCPUs (AMD EPYC 9755).", "relaxations with a learned potential, and not DFT (37 atoms): 2 s on one shared H100.", "r²SCAN+rVV10 single point in our DFT code, 5 runs (108 to 109 atoms): 43 to 178 s each on 16 vCPUs (AMD EPYC, AMD EPYC 9755).", "r²SCAN+rVV10 relaxation in our DFT code, 7 runs (109 atoms): 176 to 8,223 s each on 16 vCPUs (AMD EPYC 9755, Intel Xeon 6975P-C, Intel Xeon Platinum 8488C).", "HSE06 single point in our DFT code (108 atoms): 17 s on one H200.", "HSE06 relaxation in our DFT code, 8 runs (109 atoms): 14 to 55 s each on one H100.", "HSE06 search for a lower electronic state in our DFT code, 3 runs (109 atoms): 34 to 54 s each on one H100.", "r²SCAN+rVV10 search for a lower electronic state in our DFT code, 3 runs (109 atoms): 370 to 398 s each on 16 vCPUs (AMD EPYC 9755).", "screened hybrid single point in our DFT code (108 atoms): 38 s on one H200.", "screened hybrid single point with a search for a lower electronic state in our DFT code, 3 runs (109 atoms): 49 to 110 s each on one H100.", "rev-vdW-DF2 single point in our DFT code (108 atoms): 30 s on 16 vCPUs (AMD EPYC).", "rev-vdW-DF2 relaxation with a search for a lower electronic state in our DFT code, 3 runs (109 atoms): 161 to 332 s each on 16 vCPUs (AMD EPYC 9755).", "r²SCAN+rVV10 spin–orbit single point in our DFT code (108 atoms): 22 s on one H100.", "r²SCAN+rVV10 spin–orbit single point with a search for a lower electronic state in our DFT code, 3 runs (109 atoms): 20 to 34 s each on one H100."]}